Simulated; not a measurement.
{"formula": "CsReF6", "space_group": "R-3", "property": "magnetic ground state among collinear orders", "method": {"name": "r²SCAN", "program": "dft", "known_error": "On insulators without a U in our tests, it told rightly whether a magnet has a net moment or is an antiferromagnet in 124 of 135, missed measured ordered moments by 0.4 μB on average, and gave an order to 9 of 22 that really have none. Its competing phases and elements may have used one too. Put on one zero, their energies agreed within 0.13 meV per atom in nine of ten, but about one magnetic run in fifty ended in another state."}, "notes": ["The moments are spins alone, and a site's is that within a sphere whose radius is about 0.4 of its atom's shortest bond. That holds only a third to three quarters of a 4d or 5d ion's spin.", "The values with spin–orbit coupling rest on a further run, with no atom moved and the spins started along c. All the others leave it out.", "The magnetic orders were compared without spin–orbit coupling, which is strong on Re, and can change which is lowest."], "caution": "Some of these results are doubtful; see the notes after them.", "structure": {"cell": {"a": 7.857, "c": 8.057}, "sites": [["Cs", "3a", 0, 0, 0], ["Re", "3b", 0, 0, 0.5], ["F", "18f", 0.0501, 0.2146, 0.639]], "relaxed_in": "r²SCAN", "starting_structure": "a measured one from the Crystallography Open Database"}, "values": {"magnetic_order": "ferromagnetic", "kind_of_order_is_decided_in_this_method": false, "net_moment_μB_per_formula_unit": 2.0, "magnetisation_T": 0.16, "site_moments_μB": {"Re": 0.91, "F": [0.1, 0.04]}, "with_spin_orbit": {"sizes_of_spin_moments_μB": {"Re": 0.88}, "net_spin_moment_μB_per_formula_unit": 1.93}, "without_it_on_the_same_k_points": {"sizes_of_spin_moments_μB": {"Re": 0.91}, "net_spin_moment_μB_per_formula_unit": 2.0}, "list_of_orders_from_another_structure_or_filling": [{"order": "parallel spins", "energy_meV_per_magnetic_atom": 0}, {"order": "spins opposed in all of the Re–Re pairs at 5.16 Å, none at 5.25 Å and all at 5.41 Å", "energy_meV_per_magnetic_atom": 0.7}, {"order": "spins opposed in all of the Re–Re pairs at 5.16 Å, none at 5.25 Å and none at 5.41 Å", "energy_meV_per_magnetic_atom": 0.7}, {"order": "spins opposed in none of the Re–Re pairs at 5.16 Å, all at 5.25 Å and all at 5.41 Å", "energy_meV_per_magnetic_atom": 0.8}]}, "ground_state": {"method": "r²SCAN", "program": "dft", "energy_above_hull_meV_per_atom": 0}, "notes_on_the_results": {"notes": ["By their coarse meshes of k-points, the list's energies can be several meV off.", "The runs in the list of orders had another structure, spin state or filling of the orbitals than the ground state, so their energies don't measure the coupling of its spins.", "The magnetic order is undecided, since the lowest states are too close to rank with confidence. One of them has opposed spins and no net moment, and the values are for another.", "This is the lowest state found from 13 collinear starts. The list's distances and energies, per Re, are from rougher runs with fewer k-points, on one structure close to the final one. With the two compared states relaxed and with the full k-points, the best other state lies within 0.1 meV per Re of it. The list leaves out further states, from +1.6 up.", "Parallel spins gain 119 meV per Re on leaving the crystal's symmetry, under which the electrons share a degenerate level's orbitals equally. That comes from filling some of those orbitals rather than others, together with the distortion, and mostly from the filling if the atoms hardly move.", "A distortion to a lower symmetry strains the crystal by up to 2.9% and shifts atoms by up to 0.09 Å, which is averaged out in the structure that is given. Before that averaging, Re has 6 F (4 at 1.88 and 2 at 1.93 Å).", "Without a U, the gap in r²SCAN of a compound with moments on an open d shell can be several times too narrow."]}}